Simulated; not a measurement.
{"formula": "SrMg9Ag2", "space_group": "I4_1/amd", "property": "plasma frequency and Fermi velocity", "method": {"name": "r²SCAN", "program": "The DFT code and BoltzTraP2 26.3.1", "known_error": "In our tests on 28 metals, its plasma frequencies missed the measured ones by 13% in the median and were mostly too high, most of all in the magnets Fe and FeSn, at 1.7 and 2.6 times the measured."}, "notes": ["BoltzTraP2 interpolated the bands from 1881 irreducible k-points. The sums over the Fermi surface are at 300 K, without spin–orbit coupling. The plasma frequency is Drude's, unscreened. All electrons are taken to have one mean free path λ, which isn't calculated. Correlations that make electrons heavier are left out."], "values": {"plasma_frequency_eV": 3.75, "rms_fermi_velocity_1e5_m_per_s": 5.15, "resistivity_times_mean_free_path_1e-16_ohm_m2": 19.6, "lowest_plasma_frequency_eV": 2.89, "highest_plasma_frequency_eV": 4.12, "resistivity_times_mean_free_path_along_best_axis_1e-16_ohm_m2": 16.8, "resistivity_times_mean_free_path_along_worst_axis_1e-16_ohm_m2": 29.6}, "structure": {"origin_choice": 2, "cell": {"a": 12.055, "c": 7.737}, "sites": [["Sr", "4a", 0, 0.75, 0.125], ["Mg", "4b", 0, 0.25, 0.375], ["Mg", "32i", 0.1234, 0.0492, 0.1903], ["Ag", "8d", 0, 0, 0.5]], "relaxed_in": "r²SCAN", "starting_structure": "a calculated one from the Alexandria database"}, "ground_state": {"method": "r²SCAN", "program": "dft", "energy_above_hull_meV_per_atom": 0, "magnetic_order": "none"}, "notes_on_the_results": {"notes": ["The plasma frequency is 4.12 eV in the ab plane and 2.89 along c, with a root mean square of 3.75. On their own k-mesh, these sums have 0.48 states per eV and atom at the Fermi level.", "The resistivity times λ is 16.8 × 10⁻¹⁶ Ω m² in the ab plane and 29.6 along c, with a harmonic mean of 19.6."]}, "run_times": {"this_property": ["r²SCAN single point with band energies, 12 runs (24 atoms, 96 k-points): from 20 s (bands at 26 k-points) to 2.4 min (bands at 940 k-points) on 16 vCPUs (Intel Xeon), summing to 13 min.", "BoltzTraP2, band interpolation and Boltzmann transport, 6 runs (24 atoms): from 2 s (9 bands, 26 irreducible k-points) to 24 s (10 bands, 1,881 irreducible k-points) on 4 vCPUs (AMD EPYC), summing to 43 s.", "Together these used 3.6 vCPU-hours."]}}